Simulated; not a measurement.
{"conductor": "Mo (bcc)", "grain_boundary": "asymmetric 48.9° boundary (1 -4 0)/(-10 -2 7) (Σ51)", "guest": "C", "series": ["One C atom in each repeat of the asymmetric 48.9° boundary (1 -4 0)/(-10 -2 7) (Σ51) of Mo (bcc)"], "method_of_the_energies": "Plane-wave PAW DFT in our DFT code, at 0 K, without vibrations or spin–orbit coupling. The periodic cell has 257 atoms, and two boundaries about 17 Å apart, which an inversion makes alike. r²SCAN relaxed its atoms (to 0.015 eV/Å, on a coarser mesh, and without the program's test for saddles) and its third vector. The energies are single points on a mesh of 16 k-points in the whole zone, in a single layer along the normal, with a Gaussian smearing of 0.15 eV extrapolated to none, and with the search for lower electronic states on. Those in PBEsol and RPBE are on r²SCAN's structures, scaled evenly to each method's own bulk volume. The plane waves fade out smoothly around 540 eV in r²SCAN, 510 eV in PBEsol and 510 eV in RPBE. The segregation energy is the cost of moving the guest to the boundary from the perfect crystal, so a negative one favours the boundary. In the perfect crystal the guest has the lowest of 2 forms that r²SCAN relaxed, in holes that a learned potential proposed or in an atom's place. That cell is fixed, and has 144 sites and 64 k-points. Any of the host's atoms that are gained or lost count at the bulk's energy. The clean boundary has the same cutoffs and k-points.", "method_of_the_resistance": "Landauer transmission at zero bias between two semi-infinite perfect crystals, from plane-wave PAW DFT in our DFT code, in r²SCAN, PBEsol and LAK (the meta-GGA of Lebeda, Aschebrock and Kümmel), all on one structure. The junction's potential comes from a slab of 364 atoms, with about 15 Å or more of each crystal, k-points that span 38 Å or more, a Gaussian smearing of 0.1 eV and no search for lower electronic states. Each crystal's potential comes from a bulk run of its own. The plane waves fade out smoothly around 540 eV in r²SCAN, 510 eV in PBEsol and 570 eV in LAK. The conductance per area, G, is averaged over the electrons' energies at 300 K, with the atoms at rest, and is summed over 42 inequivalent k-points in r²SCAN, on a fixed mesh of 10×8. With G₁ and G₂ the perfect crystals' ballistic conductances, the specific resistance is 1/G − (1/G₁ + 1/G₂)/2, a formula that takes the arriving electrons' directions to be randomised. 1 fΩ m² is 10⁻¹⁵ Ω m². The junction is one boundary of the periodic cell, cut midway to the next on each side, and not relaxed again. The program's second, refined self-consistent run was left out.", "structure_found_by": "The clean boundary is the lowest that r²SCAN relaxed after a search on learned potentials. The learned potential PET-MAD relaxed one C atom in each of 209 of the boundary's holes, which gave 123 unlike sites that lie within 4 Å of its plane and beside a disturbed atom. This series takes that potential's three lowest, and others spread evenly over its ranks. This one was number 10 from the lowest, and r²SCAN relaxed it, with no annealing. The guests repeat with the cell.", "tests": "For three lone O and C atoms at such boundaries in Ru and Cu, finer meshes at the boundary changed the segregation energy by at most 0.025 eV (2.5%). A finer sum over k-points, with 15 Å of each crystal in place of 11, changed the added resistance by at most 3% of itself. Thicker grains weren't tested with a guest. Without one, grains about 1.7 times as thick changed the resistance by 7% in MoSi2, by 4% in Cu and by under 2% in seven other conductors. On 15 ordered grain boundaries in 11 conductors, 25 Å of each crystal in the slab changed the resistance by at most 0.5%. As a second code, SIESTA with TBtrans repeated 21 of our smaller general boundaries and faults in PBEsol, on the same structures and by the same formula. Of those, 9 had guests, and all were drawn at random. Our DFT code's whole resistance differed from SIESTA's by a median 0.9%, and by at most 19%.", "lab_check": "We found no usable measurement of what a known amount of an impurity adds to a boundary's resistance. On elemental metals' clean boundaries this method missed its lab check, as in earlier studies, since real polycrystals resisted up to several times as much. These energies haven't been compared with measurements.", "geometry": {"chosen": "At random, from the boundaries with unlike planes on the two sides that fit a small periodic cell, are turned by over 15° and lie over 10° from a symmetric one, leaving out those near Σ3 to Σ11. It stands for a general boundary, but isn't a draw from a real film's.", "lower grain": {"plane": "(1 -4 0)", "along_x": "[0 0 -1]"}, "upper grain": {"plane": "(-10 -2 7)", "along_x": "[-1 -2 -2]"}, "disorientation_deg": 48.9, "that_smallest_equivalent_rotation's_axis_from_the_boundary's_normal_deg": 46, "sigma": 51, "largest_strain_of_either_grain_in_the_plane_percent": 0.0, "r²SCAN_lattice_constants_A": [3.151, 3.151, 3.151]}, "doubts": ["Some of these results are doubtful; see the notes after them."], "guests_per_nm2": 0.81, "segregation_energy_eV": {"r²SCAN": -2.0, "PBEsol": -2.02, "RPBE": -1.83}, "resistance": {"r²SCAN": {"specific_resistance_fOhm_m2": 1.01, "conductance_per_fOhm_m2": 0.5459, "perfect_crystal's_ballistic_conductance_per_fOhm_m2": {"lower grain": 1.24, "upper grain": 1.18}, "percent_of_channels_reflected": {"lower grain": 56.1, "upper grain": 53.9}, "percent_that_must_reflect_for_want_of_a_channel_at_the_same_wavevector_of_this_cell": {"lower grain": 9.0, "upper grain": 4.0}, "change_in_the_resistance_on_every_other_k_point_percent": 0.2}, "PBEsol": {"specific_resistance_fOhm_m2": 0.966, "conductance_per_fOhm_m2": 0.5669, "perfect_crystal's_ballistic_conductance_per_fOhm_m2": {"lower grain": 1.28, "upper grain": 1.22}, "percent_of_channels_reflected": {"lower grain": 55.9, "upper grain": 53.6}, "percent_that_must_reflect_for_want_of_a_channel_at_the_same_wavevector_of_this_cell": {"lower grain": 9.0, "upper grain": 4.0}, "change_in_the_resistance_on_every_other_k_point_percent": 0.5}, "LAK": {"specific_resistance_fOhm_m2": 1.06, "conductance_per_fOhm_m2": 0.5226, "perfect_crystal's_ballistic_conductance_per_fOhm_m2": {"lower grain": 1.2, "upper grain": 1.14}, "percent_of_channels_reflected": {"lower grain": 56.3, "upper grain": 54.2}, "percent_that_must_reflect_for_want_of_a_channel_at_the_same_wavevector_of_this_cell": {"lower grain": 9.0, "upper grain": 4.0}, "change_in_the_resistance_on_every_other_k_point_percent": 0.2}}, "its_range_across_methods_as_percent_of_their_mean": 9.0, "resistivity_that_one_such_boundary_across_a_line_every_10_nm_would_add_uOhm_cm": {"r²SCAN": 10.1, "PBEsol": 9.66, "LAK": 10.6}, "the_clean_boundary": {"r²SCAN_energy_J_m2": 2.24, "specific_resistance_fOhm_m2": {"r²SCAN": 1.02, "PBEsol": 0.982, "LAK": 1.07}}, "added_resistance": {"fOhm_m2": {"r²SCAN": -0.011, "PBEsol": -0.016, "LAK": -0.009}, "as_percent_of_the_clean": {"r²SCAN": -1.1, "PBEsol": -1.6, "LAK": -0.8}, "agreement": "It's within our margin of 1.5% in some of the methods.", "fOhm_m2_on_every_other_k_point": {"r²SCAN": -0.016, "PBEsol": -0.024, "LAK": -0.013}}, "the_boundary": {"about": "In r²SCAN, against the perfect crystal with as many atoms. An atom is disturbed if its dozen or so nearest neighbours lie, as a root mean square, over 0.27 Å from their places on either side. Those counts, the distances and the holes are of the host's atoms alone. A guest's neighbours reach to 1.25 times its shortest bond to another element, allowing for the atoms' sizes.", "guests": [{"height_over_the_boundary's_plane_A": 0.3, "neighbours_A": [["Mo", 2.07], ["Mo", 2.07], ["Mo", 2.14], ["Mo", 2.14], ["Mo", 2.19], ["Mo", 2.24]], "Voronoi_volume_A3": 10.2, "Bader_charge_e": -1.54}], "the_guest_in_the_bulk": {"sort": "an added atom", "neighbours_A": [["Mo", 1.95], ["Mo", 1.95], ["Mo", 2.18], ["Mo", 2.18], ["Mo", 2.18], ["Mo", 2.18]], "Voronoi_volume_A3": 9.2, "Bader_charge_e": -1.56}, "farthest_that_a_host_atom_moved_A": 0.91, "with_the_guests": {"repeat's_area_A2": 122.8, "excess_volume_A3_per_A2": 0.27, "disturbed_atoms_per_nm2": 33.4, "thickness_of_their_layer_A": 7.5, "change_in_pairs_within_3.8_A_per_nm2": {"Mo–Mo": -8.1}, "shortest_distances_A": {"Mo–Mo": {"here": 2.39, "in_the_bulk": 2.73}}, "roomiest_hole's_distance_to_its_atoms_A": {"here": 2.2, "in_the_bulk": 1.76}}, "clean": {"repeat's_area_A2": 122.8, "excess_volume_A3_per_A2": 0.25, "disturbed_atoms_per_nm2": 34.2, "thickness_of_their_layer_A": 6.2, "change_in_pairs_within_3.8_A_per_nm2": {"Mo–Mo": -9.0}, "shortest_distances_A": {"Mo–Mo": {"here": 2.43, "in_the_bulk": 2.73}}, "roomiest_hole's_distance_to_its_atoms_A": {"here": 2.2, "in_the_bulk": 1.76}}}, "structure": {"repeat_in_the_plane_A": [[9.4523, 0.0, 0.0], [0.0, 12.991, 0.0]], "lower_crystal": {"fills_the_heights_below_A": 0.0, "vectors_A": [[-3.1508, 0.0, 0.0], [0.0, -12.991, 0.0], [1.5754, -4.9671, 0.3821]], "atoms_A": [["Mo", 5.514, 8.979, -0.191]]}, "atoms_between_A": [["Mo", 3.937, 4.016, 0.175], ["Mo", 0.785, 4.016, 0.179], ["Mo", 7.085, 4.015, 0.178], ["Mo", 8.665, 12.033, 0.574], ["Mo", 2.366, 12.033, 0.578], ["Mo", 5.513, 12.031, 0.584], ["Mo", 0.788, 7.071, 0.949], ["Mo", 3.94, 7.069, 0.966], ["Mo", 7.086, 7.065, 0.976], ["Mo", 2.364, 2.103, 1.319], ["Mo", 8.662, 2.104, 1.326], ["Mo", 5.513, 2.101, 1.329], ["Mo", 0.789, 10.122, 1.723], ["Mo", 3.94, 10.122, 1.731], ["Mo", 7.086, 10.121, 1.742], ["Mo", 2.361, 5.161, 2.076], ["Mo", 5.511, 5.156, 2.102], ["Mo", 8.659, 5.159, 2.111], ["Mo", 7.091, 0.192, 2.476], ["Mo", 0.789, 0.186, 2.482], ["Mo", 3.944, 0.181, 2.489], ["Mo", 8.662, 8.212, 2.881], ["Mo", 2.369, 8.212, 2.882], ["Mo", 5.514, 8.207, 2.901], ["Mo", 0.78, 3.254, 3.223], ["Mo", 7.084, 3.264, 3.224], ["Mo", 3.937, 3.255, 3.228], ["Mo", 8.662, 11.267, 3.621], ["Mo", 2.373, 11.266, 3.641], ["Mo", 5.517, 11.26, 3.666], ["Mo", 0.778, 6.318, 3.987], ["Mo", 3.942, 6.31, 4.031], ["Mo", 7.078, 6.302, 4.063], ["Mo", 2.36, 1.334, 4.356], ["Mo", 8.666, 1.334, 4.361], ["Mo", 5.515, 1.333, 4.372], ["Mo", 0.787, 9.372, 4.756], ["Mo", 3.942, 9.376, 4.799], ["Mo", 7.07, 9.357, 4.811], ["Mo", 2.355, 4.411, 5.066], ["Mo", 8.639, 4.414, 5.166], ["Mo", 5.505, 4.422, 5.172], ["Mo", 7.086, 12.424, 5.519], ["Mo", 0.811, 12.409, 5.536], ["Mo", 3.974, 12.398, 5.592], ["Mo", 2.371, 7.452, 5.93], ["Mo", 8.628, 7.457, 5.938], ["Mo", 5.522, 7.415, 6.001], ["Mo", 7.059, 2.49, 6.197], ["Mo", 3.954, 2.45, 6.215], ["Mo", 0.689, 2.506, 6.261], ["Mo", 8.666, 10.524, 6.592], ["Mo", 2.376, 10.545, 6.729], ["Mo", 5.507, 10.528, 6.781], ["Mo", 0.814, 5.609, 6.951], ["Mo", 3.942, 5.576, 7.125], ["Mo", 7.14, 5.485, 7.26], ["Mo", 2.425, 0.586, 7.328], ["Mo", 8.747, 0.544, 7.37], ["Mo", 5.525, 0.62, 7.509], ["Mo", 0.798, 8.603, 7.699], ["Mo", 3.912, 8.57, 7.777], ["Mo", 2.341, 3.563, 7.832], ["Mo", 6.932, 8.591, 7.885], ["Mo", 5.336, 3.617, 8.129], ["Mo", 7.185, 11.876, 8.524], ["Mo", 7.688, 2.5, 8.756], ["Mo", 0.902, 11.798, 8.778], ["Mo", 3.967, 11.768, 8.952], ["Mo", 8.773, 6.875, 8.979], ["Mo", 0.14, 4.387, 9.195], ["Mo", 0.885, 1.779, 9.315], ["Mo", 8.641, 9.804, 9.326], ["Mo", 2.426, 6.78, 9.361], ["C", 2.364, 0.102, 9.463], ["Mo", 3.735, 1.643, 9.67], ["Mo", 2.117, 9.57, 9.673], ["Mo", 5.15, 6.423, 9.901], ["Mo", 3.098, 4.27, 9.99], ["Mo", 4.682, 9.024, 10.191], ["Mo", 6.131, 0.965, 10.382], ["Mo", 5.713, 3.742, 10.597], ["Mo", 6.494, 11.149, 10.78], ["Mo", 7.152, 8.515, 10.93], ["Mo", 7.653, 5.857, 10.983], ["Mo", 8.7, 0.508, 11.022], ["Mo", 8.276, 3.224, 11.143], ["Mo", 0.399, 8.185, 11.396], ["Mo", 9.326, 10.927, 11.424], ["Mo", 0.883, 5.592, 11.525], ["Mo", 2.003, 0.167, 11.575], ["Mo", 1.455, 2.873, 11.676], ["Mo", 2.538, 10.543, 11.95], ["Mo", 3.03, 7.83, 12.0], ["Mo", 3.549, 5.249, 12.212], ["Mo", 4.064, 2.474, 12.3], ["Mo", 4.57, 12.825, 12.321], ["Mo", 5.093, 10.115, 12.628], ["Mo", 5.609, 7.431, 12.706], ["Mo", 6.164, 4.799, 12.886], ["Mo", 6.689, 2.062, 12.95], ["Mo", 7.199, 12.43, 13.053], ["Mo", 7.739, 9.73, 13.26], ["Mo", 8.277, 7.073, 13.366], ["Mo", 8.805, 4.384, 13.478], ["Mo", 9.338, 1.671, 13.542], ["Mo", 0.386, 12.046, 13.689], ["Mo", 0.929, 9.351, 13.843], ["Mo", 1.437, 6.698, 13.962], ["Mo", 1.962, 4.014, 14.085], ["Mo", 2.486, 1.322, 14.177], ["Mo", 3.005, 11.675, 14.319], ["Mo", 3.526, 8.985, 14.483], ["Mo", 4.052, 6.325, 14.617], ["Mo", 4.577, 3.625, 14.723], ["Mo", 5.103, 0.949, 14.832], ["Mo", 5.631, 11.284, 14.979], ["Mo", 6.16, 8.601, 15.135], ["Mo", 6.688, 5.928, 15.251], ["Mo", 7.217, 3.23, 15.355], ["Mo", 7.745, 0.565, 15.479], ["Mo", 8.269, 10.892, 15.628], ["Mo", 8.792, 8.222, 15.766], ["Mo", 9.322, 5.546, 15.879], ["Mo", 0.397, 2.856, 15.989], ["Mo", 0.919, 0.187, 16.116], ["Mo", 1.437, 10.516, 16.263], ["Mo", 1.956, 7.845, 16.397], ["Mo", 2.487, 5.162, 16.51]], "upper_crystal": {"fills_the_heights_above_A": 16.573, "vectors_A": [[9.4523, 0.0, 0.0], [0.0, 12.991, 0.0], [0.5251, -2.6746, 0.1274]], "atoms_A": [["Mo", 2.487, 5.162, 16.51]]}}, "notes_on_the_results": {"doubts": ["The host has changed its form, which the added resistance includes. With the guests taken out again, r²SCAN relaxes it to 0.32 eV a repeat above the clean form, where it has 1.02 fΩ m² against the clean form's 1.02."]}, "run_times": ["relaxations of the guest in the boundary's holes, on the learned potential PET-MAD (257 atoms): 922 s on 32 vCPUs (AMD EPYC).", "r²SCAN relaxation of the boundary with its guest, in our DFT code (257 atoms): 26 s on one H200.", "r²SCAN single points of the grains' perfect crystals, in our DFT code, 2 runs (1 atoms): 8 to 14 s each on one H200.", "r²SCAN relaxation of the clean boundary, in our DFT code (255 atoms): 17 s on one H200.", "relaxations of the guest in the perfect crystal's holes, on the learned potential PET-MAD (145 atoms): 44 s on 32 vCPUs (AMD EPYC).", "r²SCAN relaxation of the guest in the perfect crystal, in our DFT code, 2 runs (144 to 145 atoms): 14 to 24 s each on one H200.", "r²SCAN single point of the perfect supercell, in our DFT code, 2 runs (144 atoms): 8 to 79 s each on one H200.", "r²SCAN single point of the guest in the perfect crystal, in our DFT code (145 atoms): 89 s on one H200.", "PBEsol relaxation of the bulk, in our DFT code (1 atoms): 7 s on 16 vCPUs (AMD EPYC).", "PBEsol single point of the guest in the perfect crystal, in our DFT code (145 atoms): 55 s on one H200.", "PBEsol single point of the perfect supercell, in our DFT code (144 atoms): 38 s on one H200.", "RPBE relaxation of the bulk, in our DFT code (1 atoms): 9 s on 16 vCPUs (AMD EPYC).", "RPBE single point of the guest in the perfect crystal, in our DFT code (145 atoms): 60 s on one H100.", "RPBE single point of the perfect supercell, in our DFT code (144 atoms): 38 s on one H200.", "r²SCAN single point of the bicrystal with its guests, in our DFT code (257 atoms): 135 s on one H200.", "PBEsol single point of the bicrystal with its guests, in our DFT code (257 atoms): 73 s on one H200.", "PBEsol single points of the grains' perfect crystals, in our DFT code (1 atoms): 10 s on one H200.", "RPBE single point of the bicrystal with its guests, in our DFT code (257 atoms): 74 s on one H200.", "RPBE single points of the grains' perfect crystals, in our DFT code (1 atoms): 11 s on one H200.", "r²SCAN single point of the bicrystal, in our DFT code (255 atoms): 132 s on one H200.", "PBEsol single point of the bicrystal, in our DFT code (255 atoms): 97 s on one H200.", "RPBE single point of the bicrystal, in our DFT code (255 atoms): 71 s on one H200.", "r²SCAN transmission in our DFT code, 3 runs (363 to 364 atoms): 341 to 380 s each on one H200.", "PBEsol transmission in our DFT code, 2 runs (363 to 364 atoms): 322 to 332 s each on one H200.", "LAK transmission in our DFT code, 2 runs (363 to 364 atoms): 389 to 393 s each on one H200.", "r²SCAN relaxation of the boundary with its guests taken out again, in our DFT code (255 atoms): 22 s on one H200."]}